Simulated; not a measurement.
{"formula": "SrMg2As2", "space_group": "P-3m1", "property": "point defect", "of": {"defect": "Dy on Sr's site"}, "method": {"name": "r²SCAN+rVV10 supercell at one k-point, searched from several starting structures in PBEsol, corrected for its size, and set against HSE06's band edges, with the 4f electrons of Dy held in the core, as many as Dy³⁺ has", "program": "VASP 6.6.1, with our DFT code for the band edges and the permittivity, and pydefect 0.10.1 for the correction", "known_error": "This sort of defect wasn't checked systematically, but donors' levels deeper than 0.1 eV were 0.4 eV from measured ones on average, and anion vacancies' 0.6 eV; any level at which the 4f shell of Dy gains or loses an electron is missing, and so is any charge that needs one; formation energies were 0.5 eV off for Schottky and Frenkel pairs, nearly all in halides, and a like calculation of neutral oxygen vacancies was 0.8 eV off."}, "notes": ["Charges from +1 to −1 were calculated, in a supercell of 50 atoms whose images lie 10.6 Å apart. There, at one mean-value k-point, away from Γ, VASP relaxed ten defect structures with PBEsol, and then, with r²SCAN+rVV10, the best at each charge that the defect held. A relaxation stops, often at its first step in the second functional, once it is predicted to gain under 4 meV more in the first or 8 meV in the second, and that gain is counted. One that runs out of steps may have up to 50 meV left. The size correction (after Kumagai and Oba) uses a static permittivity of 12.4 to 14.2 by axis.", "The remaining notes are on the crystal's structure and ground state.", "The gap in r²SCAN+rVV10 is typically 20 to 30% too narrow, by our tests."], "caution": "Some of these results are doubtful; see the notes after them.", "values": {"host_band_gap_eV": 1.95, "stable_charges": [1, 0], "further_charges_may_be_stable": true, "transition_levels": [{"charges": "+1/0", "above_valence_band_eV": 1.81, "below_conduction_band_eV": 0.14, "kind": "probably a shallow donor"}], "formation_energy_with_fermi_level_at_valence_band_top_eV": {"+1": -0.91, "0": 0.91}, "formation_energy_with_fermi_level_in_mid_gap_eV": 0.07, "growth_for_these_energies": {"favours_the_defect": "most", "chemical_potentials_from_elements_at_0_K_eV": {"Dy": -1.72, "Sr": -1.9}, "in_equilibrium_with": ["elemental Mg", "solid Mg₃As₂ from the Materials Project", "solid DyAs from the Materials Project"]}, "unpaired_electrons_outside_4f_shells": {"+1": 0, "0": 1}}, "structure": {"cell": {"a": 4.401, "c": 7.385}, "sites": [["Sr", "1a", 0, 0, 0], ["Mg", "2d", "1/3", "2/3", 0.3715], ["As", "2d", "1/3", "2/3", 0.738]], "relaxed_in": "r²SCAN+rVV10", "starting_structure": "a calculated one from the Materials Project"}, "ground_state": {"method": "r²SCAN+rVV10", "program": "our DFT code", "energy_above_hull_meV_per_atom": 0, "magnetic_order": "none"}, "notes_on_the_results": {"notes": ["Aligned by the mean electrostatic potential, HSE06's valence-band top lies 0.21 eV below r²SCAN+rVV10's, and its conduction-band bottom 0.06 eV above r²SCAN+rVV10's, whose gap is 1.68 eV with the supercell's settings. Unless it is said below, a deep level stays put while those edges move, so its depth changes by that edge's shift.", "At a charge of 0 the electron has a wide orbital made of the band's own states, so that electron's energy is counted from the conduction-band bottom, and moves with it from r²SCAN to HSE06.", "At a charge of +1, it has 6 As at 3.06 Å and 6 Mg at 3.74 Å, where Sr had 6 As at 3.19 Å and 6 Mg at 3.74 Å. At a charge of 0, with one unpaired electron and 37% of the atoms' spin on one Dy, it has 6 As at 3.07 Å and 6 Mg at 3.72 to 3.75 Å, where Sr had 6 As at 3.19 Å and 6 Mg at 3.74 Å.", "The 4f electrons of Dy are held in the core, so any band edge, level or trapping that they would bring is left out. At a charge of −1 the extra electrons spread widely from each of the search's usual starting structures that settled in PBEsol, whose conduction band lies too low. So four distorted starting structures were relaxed again at a k-point where that band lies 0.41 eV higher. None gave a settled structure with those electrons localised in the gap. A DX centre isn't ruled out.", "With the Fermi level less than 0.91 eV above the valence-band top its energy is below zero, so it would form until it had pushed the Fermi level back.", "The level (+1/0) is probably shallow, since nearly all of its depth is the correction for the cell's size. Only the nearest neighbours are listed, so longer bonds may be left out."]}, "run_times": {"this_property": ["Our DFT code, r²SCAN single point, 2 runs (5 atoms): 6 s (75 k-points) and 7 s (375 k-points) on 4 vCPUs (AMD EPYC).", "Our DFT code, r²SCAN single point with band energies, 2 runs (5 atoms, 75 k-points): 7 s (bands at 25 k-points) and 9 s (bands at 69 k-points) on 4 vCPUs (AMD EPYC).", "Our DFT code, HSE06 single point with band energies (5 atoms, 75 k-points, bands at 4 k-points): 20 s on 16 vCPUs (AMD EPYC).", "Our DFT code, r²SCAN single point with band energies (5 atoms, 196 k-points, bands at 4 k-points): 6 s on 4 vCPUs (AMD EPYC).", "Our DFT code, r²SCAN DFPT Γ-point phonons, permittivity and Born charges with their ground state (5 atoms, 144 k-points, 320-point k-mesh for the density and further k-points of its own for the field's response): 20 s on 16 vCPUs (AMD EPYC).", "pydefect, finite-size charge corrections, 9 runs: 2 to 3 s each on 4 vCPUs (AMD EPYC), summing to 19 s.", "Its runs, timed or not, include those on the perfect crystal, and any on an element, but not those behind its hull of competing phases."]}}